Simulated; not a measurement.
{"formula": "CsK2Sb", "space_group": "Fm-3m", "property": "point defect", "of": {"defect": "Ba on K's site"}, "method": {"name": "DD-RSH-CAM supercell at one k-point, with the atoms held where r²SCAN+rVV10 left them after a search in PBEsol, and corrected for its size", "program": "VASP 6.6.1, with our DFT code for the band gap and the permittivities, and pydefect 0.10.1 for the correction", "known_error": "Seventeen donors' levels were 0.19 eV from measured ones on average, but the six deeper than 0.1 eV were 0.4 off and the worst 1.7."}, "notes": ["Charges from +1 to −1 were calculated, in a supercell of 48 atoms whose images lie 12.1 Å apart. There, at one mean-value k-point, away from Γ, VASP relaxed twelve defect structures with PBEsol, and then, with r²SCAN+rVV10, the best at each charge that the defect held. A relaxation stops, often at its first step in the second functional, once it is predicted to gain under 4 meV more in the first or 8 meV in the second, and that gain is counted. One that runs out of steps may have up to 50 meV left. The size correction (after Kumagai and Oba) uses a static permittivity of 13.3.", "The remaining notes are on the crystal's structure and ground state.", "The gap in r²SCAN+rVV10 is typically 20 to 30% too narrow, by our tests.", "With spin–orbit coupling a gap in r²SCAN+rVV10 is usually too narrow, so it needn't be nearer the real one than the gap without."], "caution": "Some of these results are doubtful; see the notes after them.", "structure": {"cell": {"a": 8.547}, "sites": [["Cs", "4a", 0, 0, 0], ["K", "8c", 0.25, 0.25, 0.25], ["Sb", "4b", 0.5, 0.5, 0.5]], "relaxed_in": "r²SCAN+rVV10", "starting_structure": "a calculated one from the Materials Project"}, "values": {"stable_charges": null, "transition_levels": null}, "ground_state": {"method": "r²SCAN+rVV10", "program": "our DFT code", "energy_above_hull_meV_per_atom": 0, "magnetic_order": "none"}, "notes_on_the_results": {"notes": ["VASP then ran DD-RSH-CAM on three of the defect's structures and on the perfect cell, with the atoms held. Those are the states that were stable in r²SCAN or might become so, and the hybrid hasn't tested any other charge. The valence-band top is the perfect cell's highest level, moved by r²SCAN's step from its k-point to the true top, and the gap of 2.1 eV is DD-RSH-CAM's by our DFT code. These values leave out spin–orbit coupling, which narrows the ground state's gap by 0.15 eV. DD-RSH-CAM's share of exact exchange falls from 100% at short range to 16% at long range, which is the inverse of the crystal's electronic permittivity, and is half way between at 0.4 Å.", "Its levels in DD-RSH-CAM aren't settled, since not every run finished soundly.", "Counting from the valence-band top, the study from r²SCAN+rVV10's energies, in HSE06's gap of 1.8 eV, has (+1/0) shallow, about 0.015 eV from the conduction-band bottom by a hydrogen-like model.", "These further numbers aren't settled. By DD-RSH-CAM's own states, at +1 and −1, the charge is +1 throughout the gap."]}, "run_times": {"this_property": ["Our DFT code, r²SCAN DFPT permittivity and Born charges with their ground state (4 atoms, 5×5×5 k-mesh, further k-points of its own for the field's response): 33 s on 4 vCPUs (AMD EPYC).", "Our DFT code, RPA@r²SCAN dielectric matrix at one q-point with its ground state (4 atoms, 4 k-points, 651 empty bands, 150 eV screening cutoff): 9 s on 16 vCPUs (AMD EPYC).", "Our DFT code, DD-RSH-CAM single point (4 atoms, 4×4×4 k-mesh): 16 s on 16 vCPUs (AMD EPYC).", "Our DFT code, DD-RSH-CAM's screened stand-in single point with band energies (4 atoms, 4×4×4 k-mesh, bands at 1 k-point): 11 s on 16 vCPUs (AMD EPYC).", "Our DFT code, r²SCAN single point, 2 runs (4 atoms): 3 s (4×4×4 k-mesh) and 3 s (6×6×6 k-mesh) on 4 vCPUs (AMD EPYC).", "Our DFT code, r²SCAN single point with band energies, 2 runs (4 atoms, 4×4×4 k-mesh): 3 s (bands at 11 k-points) and 4 s (bands at 32 k-points) on 4 vCPUs (AMD EPYC).", "Our DFT code, HSE06 single point with band energies (4 atoms, 4×4×4 k-mesh, bands at 1 k-point): 14 s on 16 vCPUs (AMD EPYC).", "Our DFT code, r²SCAN single point with band energies (4 atoms, 5×5×5 k-mesh, bands at 4 k-points): 5 s on 4 vCPUs (AMD EPYC).", "Our DFT code, r²SCAN DFPT Γ-point phonons, permittivity and Born charges with their ground state (4 atoms, 5×5×5 k-mesh, further k-points of its own for the field's response): 35 s on 4 vCPUs (AMD EPYC).", "pydefect, finite-size charge corrections, 13 runs: 1 to 3 s each on 4 vCPUs, summing to 26 s.", "Its runs, timed or not, include those on the perfect crystal, and the semilocal search for the defect's structures."]}}